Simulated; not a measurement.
{"formula": "Mg2WN3", "space_group": "C2/c", "property": "relaxed structure and formation energy", "method": {"name": "r²SCAN", "program": "dft", "known_error": "On compounds other than oxides and halides in our tests, it missed measured formation enthalpies by 0.06 eV per atom and volumes by 1.6% on average. Its competing phases and elements may have used any of our builds. Put on one zero, their energies agreed within 0.13 meV per atom in nine of ten, but about one magnetic run in fifty ended in another state."}, "notes": ["A learned potential took the relaxation's first steps, and DFT finished it. No distortion of lower symmetry was looked for, except any that an order of spins or orbitals brings, so the crystal may be unstable against one.", "The values with spin–orbit coupling rest on a further run, with no atom moved. All the others leave it out.", "The hull is built from a list of measured and predicted phases of these elements, in the same method. Most of those were relaxed by a learned potential and then loosely by DFT, which in a few left the potential's cell as it was.", "In our tests the cohesive energies of 22 transition metals missed by 0.4 eV per atom on average, and a compound carries its elements' errors in proportion.", "The states at the Fermi level are averaged over about 0.1 eV.", "A label such as N1 counts that element's sites, in the structure's order.", "The formation energy is relative to hcp Mg, bcc W and N₂ molecules."], "caution": "Some of these results are doubtful; see the notes after them.", "values": {"formation_energy_eV_per_atom": -0.938, "energy_above_hull_meV_per_atom": 137, "cohesive_energy_eV_per_atom": 5.23, "band_gap_eV": 0.0, "states_at_fermi_level_per_eV_per_atom": 0.07, "unenhanced_sommerfeld_coefficient_mJ_per_K2_per_mol_of_atoms": 0.16, "density_g_per_cm3": 6.44, "volume_Å3_per_atom": 11.79, "magnetic_order": "none", "formation_energy_with_spin_orbit_eV_per_atom": -0.929, "band_gap_with_spin_orbit_eV": 0.0, "states_at_fermi_level_with_spin_orbit_per_eV_per_atom": 0.07, "dimensions_of_bonding": 3, "is_polar": false, "nearest_neighbours_Å": {"W–N": 1.89, "Mg–N": 2.1}, "neighbours": {"Mg": "5 N at 2.10 to 2.18 Å [MgN₅ trigonal bipyramid]", "W": "5 N (1 at 1.89, 2 at 1.97 and 2 at 2.15 Å) and 2 W at 2.89 Å [WN₅ trigonal bipyramid]", "N1": "1 W at 1.89 Å and 4 Mg (2 at 2.12 and 2 at 2.18 Å)", "N2": "2 W at 1.97 and 2.15 Å and 3 Mg (1 at 2.10, 1 at 2.11 and 1 at 2.16 Å)"}, "shortest_distances_of_other_pairs_Å": {"Mg–Mg": 2.89, "Mg–W": 3.01}, "lowest_mixture_of_other_formulas": [{"formula": "Mg3WN4", "space_group": "Pmn2_1", "share_of_atoms": 0.667, "formation_energy_eV_per_atom": -1.076, "structure_is_from": "OQMD"}, {"formula": "MgWN2", "space_group": "P6_3/mmc", "share_of_atoms": 0.333, "formation_energy_eV_per_atom": -1.075, "structure_is_by_analogy": true}], "energy_above_that_mixture_meV_per_atom": 137}, "structure": {"cell": {"a": 9.53, "b": 6.15, "c": 5.433, "beta": 117.28}, "sites": [["Mg", "8f", 0.1653, 0.0807, 0.0778], ["W", "4e", 0, 0.4203, 0.25], ["N", "4e", 0, 0.1132, 0.25], ["N", "8f", 0.1604, 0.4244, 0.0726]], "relaxed_in": "r²SCAN", "before_relaxation": {"source": "a calculated one, made by putting other elements into a structure from the Materials Project or the Crystallography Open Database and relaxing it with the learned potential PET-OMat", "space_group": "C2/c", "cell": {"a": 9.644, "b": 6.186, "c": 5.474, "beta": 117.47}, "sites": [["Mg", "8f", 0.1651, 0.0802, 0.0785], ["W", "4e", 0, 0.4226, 0.25], ["N", "4e", 0, 0.1137, 0.25], ["N", "8f", 0.1604, 0.4219, 0.0717]]}}, "notes_on_the_results": {"notes": ["Through its 5 N, Mg shares edges with 4 Mg and 2 W, and corners with 4 Mg (Mg–N–Mg 112 to 169°) and 4 W. Through its 5 N, W shares edges with 4 Mg and 2 W, and corners with 8 Mg.", "Another structure of this formula, one built by analogy with a form of Mg₂CrN₃, in space group Cmc2_1, lies 102 meV per atom above the crystal.", "No lower state came from starting with parallel spins.", "It has no gap, as the valence and conduction bands overlap, by at least 0.35 eV.", "With spin–orbit coupling it has no gap, as the valence and conduction bands overlap by at least 0.29 eV. Without it there is none, as they overlap by at least 0.35 eV. The two overlaps come from different k-points, so a change in them needn't all be the coupling's.", "Its bands, in r²SCAN, touch or overlap only slightly, and that functional can close a real gap."]}, "run_times": {"relaxation_and_ground_state": ["r²SCAN single point, 2 runs (12 atoms): 7 s (72 k-points, spin-polarised) and 10 s (252 k-points, light settings) on 4 vCPUs (AMD EPYC).", "r²SCAN single point, 3 runs (12 atoms): from 7 s (252 k-points, spin-polarised, light settings) to 9 s (648 k-points) on 16 vCPUs (AMD EPYC), summing to 24 s.", "r²SCAN relaxation (12 atoms, 252 k-points, 6 steps): 8 s on 16 vCPUs (AMD EPYC).", "r²SCAN single point with band energies, 4 runs (12 atoms, 336 k-points): from 7 s (bands at 41 k-points) to 25 s (bands at 1,493 k-points) on 16 vCPUs (AMD EPYC), summing to 50 s.", "r²SCAN single point with density of states (12 atoms, 150 k-points, 1,200-point k-mesh for the density of states): 7 s on 16 vCPUs (AMD EPYC).", "r²SCAN+SOC single point with density of states (12 atoms, 150 k-points, 1,200-point k-mesh for the density of states): 25 s on 16 vCPUs (AMD EPYC).", "r²SCAN+SOC single point with band energies (12 atoms, 150 k-points, bands at 11 k-points): 10 s on 16 vCPUs (AMD EPYC).", "Together these used 34 vCPU-minutes."]}}